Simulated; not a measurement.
{"formula": "Cu2ZnSiS4", "space_group": "Pc", "property": "a calculation that gave no result", "of": {"calculation": "a search for hops corrected in HSE06", "settings": {"ion": "Cu", "by": "interstitial", "directions": 1}}, "method": {"name": "a search for hops corrected in HSE06, for the crystal as relaxed in r²SCAN", "program": "dft"}, "notes": ["The remaining notes are on the crystal's structure and ground state.", "r²SCAN puts Cu's and Ag's filled d levels too high, so such a compound's gap is typically 0.6 to 1.1 eV too narrow, and can close."], "structure": {"cell": {"a": 6.112, "b": 6.368, "c": 9.575, "beta": 129.64}, "sites": [["Cu", "2a", 0, 0.1542, 0], ["Cu", "2a", 0.2458, 0.329, 0.7508], ["Zn", "2a", 0.747, 0.3254, 0.2467], ["Si", "2a", 0.5033, 0.1732, 0.499], ["S", "2a", 0.1566, 0.175, 0.5034], ["S", "2a", 0.3762, 0.3297, 0.2586], ["S", "2a", 0.6209, 0.1424, 0.9947], ["S", "2a", 0.8625, 0.3263, 0.7397]], "relaxed_in": "r²SCAN", "starting_structure": "a calculated one from the Materials Project"}, "ground_state": {"method": "r²SCAN", "program": "dft", "energy_above_hull_meV_per_atom": 0, "magnetic_order": "none"}, "notes_on_the_results": {"notes": ["No barrier is given for interstitial Cu, since HSE06's saddle wasn't reached in 10 steps. The search ran in the learned potential PET-MAD, in a supercell of 64 atoms that repeats every 11.5 Å, with the crystal's lattice held. The interstitial is made by adding Cu⁺, against a uniform background charge. The lattice is r²SCAN's, and HSE06's own could give another barrier. As the potential relaxes it, without DFT, the interstitial can rest in several forms. Form A is at (0.97, 0.03, 0.78), with 3 S at 2.21 to 2.43 Å, 1 Zn at 2.66 Å, 2 Si at 2.72 to 2.93 Å and 2 Cu at 2.53 to 2.66 Å. Form B, which is 0.01 eV lower, is at (0.17, 0.13, 0.89), with 3 S at 2.18 to 2.33 Å, 1 Si at 2.62 Å and 2 Cu at 2.46 to 2.50 Å. Form C, which is 0.01 eV lower, is a pair of Cu atoms 2.43 Å apart that share one Cu1 site. Form D, which is 0.04 eV higher, is at (0.64, 0.24, 0.81), with 2 S at 2.16 Å, 1 more S at 2.60 Å, 1 Si at 2.74 Å and 2 Cu at 2.46 Å. In HSE06, with the potential's correction for the cell's size, form B is the lowest, and form C is as low, form A is 0.02 eV higher and form D is 0.06 eV higher. Energies are counted from the interstitial's lowest form, and the potential's values, with the same correction for the cell's size, are in brackets. Those values, all of the potential's other figures below and the lengths of the hops come from structures that the potential relaxed and DFT didn't. The interstitial's hops calculated in HSE06 are one from form A to form D, in which 2 atoms move together, by 3.05 and 1.81 Å, with its saddle at 0.15 eV (0.23); one from form B to form D, in which 2 atoms move together, by 2.17 and 2.09 Å, at 0.23 eV (0.19). DFT's steps broke off before they had settled the saddle at 0.23 eV, so that energy is only the last step's, and is no result. The potential's own energies, on structures that it relaxed and DFT didn't, give 0.23 eV. DFT has no energy for the saddle that limits the path, so none of its figures counts as a value. In the supercell the potential has 0.23 eV for the saddle that limits its own easiest path, and on the same structures, with no atom moved, a second potential, PET-OMat, has 0.19 eV."]}, "run_times": {"this_calculation": ["HSE06 single point, 25 runs: from 24 s to 1.9 min (both of those: 65 atoms, 1 k-point, charged cell) on 16 vCPUs, summing to 28 min.", "r²SCAN single point, 11 runs: from 12 s (16 atoms, 3×3×3 k-mesh) to 36 s (65 atoms, 1 k-point, charged cell) on 4 vCPUs (Intel Xeon), summing to 5.4 min.", "The learned potential PET-MAD, relaxations and nudged elastic bands for an interstitial's hops, then single points of the smaller cell in PET-OMat (65 atoms, at least 35 paths, minima and saddles relaxed again with 257 atoms): 2.4 h on 16 vCPUs (Intel Xeon).", "The learned potential PET-MAD, finite-difference Hessian to precondition DFT's steps, 6 runs (65 atoms): 57 to 62 s each on 4 vCPUs (AMD EPYC), summing to 5.9 min.", "Together these used 47 vCPU-hours."]}}